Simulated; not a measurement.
{"formula": "Y3Co2Ge7", "space_group": "Cmmm", "property": "electric field gradients and quadrupole couplings", "method": {"name": "r²SCAN", "program": "dft", "known_error": "In our tests on 74 crystals, 83 quadrupole couplings of various elements lay typically 10% from the measured ones, and within 25% four times in five, though small ones can be far off."}, "notes": ["The gradients are for atoms at rest. Vzz is the tensor's principal value of largest size. A coupling is the size of eQVzz/h, for the isotope's tabulated quadrupole moment Q (Stone, IAEA, INDC(NDS)-0833, 2021). A site's number counts its element's sites in the structure's order.", "The remaining notes are on the crystal's structure and ground state.", "r²SCAN puts the magnetic metals Cr, Fe and Co too low in energy beside many of their compounds, so one that has been made can seem unstable, most of all where that element is among its competing phases."], "caution": "Some of these results are doubtful; see the notes after them.", "structure": {"cell": {"a": 4.164, "b": 25.034, "c": 4.173}, "sites": [["Y", "2a", 0, 0, 0], ["Y", "4j", 0, 0.3156, 0.5], ["Co", "4i", 0, 0.1287, 0], ["Ge", "2c", 0.5, 0, 0.5], ["Ge", "4i", 0, 0.22, 0], ["Ge", "4i", 0, 0.4103, 0], ["Ge", "4j", 0, 0.0894, 0.5]], "relaxed_in": "r²SCAN", "starting_structure": "a calculated one from the Alexandria database"}, "values": {"sites": {"Y1": {"Vzz_1e21_V_per_m2": -1.75, "asymmetry": 0.01}, "Y2": {"Vzz_1e21_V_per_m2": 0.5, "asymmetry": 0.46}, "Co": {"Vzz_1e21_V_per_m2": -1.32, "asymmetry": 0.02, "Vzz_axis": "along b (towards a neighbouring Ge)", "isotope": "59Co", "quadrupole_coupling_size_MHz": 13.5, "highest_NQR_line_MHz": 2.88}, "Ge1": {"Vzz_1e21_V_per_m2": 9.68, "asymmetry": 0.12, "isotope": "73Ge", "quadrupole_coupling_size_MHz": 45.9, "highest_NQR_line_MHz": 7.64}, "Ge2": {"Vzz_1e21_V_per_m2": 9.39, "asymmetry": 0.13, "isotope": "73Ge", "quadrupole_coupling_size_MHz": 44.5, "highest_NQR_line_MHz": 7.41}, "Ge3": {"Vzz_1e21_V_per_m2": 16.2, "asymmetry": 0.37, "isotope": "73Ge", "quadrupole_coupling_size_MHz": 76.8, "highest_NQR_line_MHz": 12.7}, "Ge4": {"Vzz_1e21_V_per_m2": 15.8, "asymmetry": 0.25, "isotope": "73Ge", "quadrupole_coupling_size_MHz": 74.8, "highest_NQR_line_MHz": 12.4}}}, "ground_state": {"method": "r²SCAN", "program": "dft", "energy_above_hull_meV_per_atom": 22, "magnetic_order": "none"}, "notes_on_the_results": {"notes": ["At Co, a coarser mesh of k-points changes the gradient by 14%.", "By Löwdin's projections, Co's d orbitals hold 8.05 electrons, and dxy + dx²−y² − (dxz + dyz)/2 − dz² is −0.06, with z along the axis of Vzz. These counts move charge from anions to cations, so they compare only between sites with like neighbours, and to about 0.03 electron. A positive imbalance makes Vzz more positive, but uneven p orbitals, which aren't counted, often outweigh it.", "At Y1, Y2, Ge1, Ge2, Ge3 and Ge4, a coarser mesh of k-points may change the gradient by up to a quarter, or by 0.04 × 10²¹ V/m² where it is small."]}, "run_times": {"this_property": ["r²SCAN single point with electric field gradients, 2 runs (12 atoms): 14 s (480 k-points) and 25 s (900 k-points) on 16 vCPUs (AMD EPYC).", "r²SCAN single point (12 atoms, 480 k-points): 17 s on 16 vCPUs (AMD EPYC).", "Together these used 15 vCPU-minutes."]}}